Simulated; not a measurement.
{"formula": "IrGa3", "space_group": "P4_2/mnm", "property": "surface energy and band edges", "of": {"face": "(0 0 1)", "terminations": ["Ga, with half a plane of Ga at 0.11 Å and IrGa at 1.71 Å beneath it as cut", "half a plane of Ga, with IrGa at 1.71 Å beneath it as cut"]}, "method": {"name": "r²SCAN on a slab, with HSE06 for the band edges that are marked so", "program": "dft", "known_error": "In our tests on ten faces, ionisation energies were on average 0.4 eV off in HSE06 and 0.8 in r²SCAN, and up to 1.1 and 1.7 too low (MgO), and seven faces' affinities 0.3 and 0.4 eV off on average, and up to 0.9 and 1.2; the surface energy is untested."}, "notes": ["The band edges given are the crystal's own.", "The surface stress is rough: in our test on one face of a metal, it went from 0.8 to 1.9 N/m with the mesh and the thickness.", "The cut isn't flat, but goes round some atoms.", "The cut breaks 21.2 Ga–Ga (2.54 to 3.05 Å) and 11.8 Ir–Ga (2.45 to 2.59 Å) bonds per nm², for the two new faces together.", "The slab's two sides differ, so its energy and stress are their means, and any pair of numbers is in the order of the terminations.", "The slab is bare and stoichiometric. A learned potential (PET-OMat) chose its cut and starting positions, from which r²SCAN relaxed it, with its middle held. A reconstruction may have been missed.", "The remaining notes are on the crystal's structure and ground state.", "In an intermetallic compound, boride, carbide or silicide of a transition metal, the gap in r²SCAN can be too wide as well as too narrow.", "With spin–orbit coupling a gap in r²SCAN is usually too narrow, so it needn't be nearer the real one than the gap without."], "caution": "Some of these results are doubtful; see the notes after them.", "structure": {"cell": {"a": 6.519, "c": 6.61}, "sites": [["Ir", "4f", 0.1603, 0.1603, 0], ["Ga", "4c", 0, 0.5, 0], ["Ga", "8j", 0.3623, 0.3623, 0.2414]], "relaxed_in": "r²SCAN", "starting_structure": "a calculated one from the Materials Project", "slab": {"atoms": 48, "thickness_A": 19.8, "surface_cell": {"a": 6.52, "b": 6.52, "gamma": 90.0}}}, "values": {"mean_surface_energy_J_per_m2": 0.91, "ionisation_energy_eV": [4.27, 4.08], "electron_affinity_eV": [4.09, 3.9], "ionisation_energy_hse06_eV": [4.19, 3.94], "electron_affinity_hse06_eV": [4.02, 3.77], "work_function_eV": [4.16, 3.97], "mean_tensile_surface_stress_averaged_over_directions_N_per_m": 1.4, "outer_atoms_move_out_from_slab_middle_A": [{"Ga": -0.27}, {"Ga": 0.09}]}, "ground_state": {"method": "r²SCAN", "program": "dft", "energy_above_hull_meV_per_atom": 31, "magnetic_order": "none"}, "notes_on_the_results": {"notes": ["Relaxing forms new Ga–Ga bonds of 2.72 Å in place of severed ones.", "It moves Ga atoms by up to 1.3 Å, so the values are of a face that has rearranged, and may no longer end as it was cut.", "The slab has next to no gap, because its faces have states of their own or charge passes between them. Moments or a larger reconstruction could open a gap and lower the energy.", "The band edges in HSE06 rest on its gap for the crystal, of 0.17 eV. In our tests on eight semiconductors of Ru or Ir, HSE06's gaps were 0.3 eV wider than measured on average, and r²SCAN's were the nearer in six.", "HSE06 was run on a mesh that is coarse for a slab with no gap, so its band edges are less sure.", "The values leave out spin–orbit coupling, which takes the crystal's gap from 0.19 to 0.00 eV, and can move both band edges. If it inverts the bands, the real face may have states that cross the gap.", "The remaining notes are on the crystal's structure and ground state.", "Another structure of this formula, one built by analogy with a form of IrIn₃, in space group Pnma, lies 23 meV per atom below the crystal.", "Spin–orbit coupling takes the ground state's density of states at the Fermi level from 0.00 to 0.03 per eV per atom."]}, "run_times": {"this_property": ["The learned potential PET-OMat, first guess at the structure, which DFT may not use (16 atoms): 9 s on 4 vCPUs (AMD EPYC).", "The learned potential PET-OMat, screening and relaxations of candidate slabs, 3 runs (at most 128 atoms): from 73 s (1 face) to 15 min (13 faces) on 16 vCPUs, summing to 18 min.", "r²SCAN relaxation in a fixed cell, 14 runs (cell with vacuum): from 35 s (32 atoms, 16 k-points, 7 steps) to 3.1 min (64 atoms, 8 k-points, 16 steps) on 16 vCPUs, summing to 28 min.", "r²SCAN single point, 23 runs: from 14 s (16 atoms, 810 k-points) to 2.8 min (80 atoms, 36 k-points, cell with vacuum) on 16 vCPUs, summing to 25 min.", "r²SCAN single point, 3 runs (16 atoms): from 20 s (150 k-points) to 43 s (144 k-points) on 4 vCPUs (AMD EPYC), summing to 89 s.", "HSE06 single point with band energies, 3 runs (16 atoms, 54 k-points): from 42 s to 44 s (both of those: bands at 3 k-points) on 16 vCPUs (AMD EPYC), summing to 2.2 min.", "r²SCAN single point with band energies, 2 runs (16 atoms, bands at 1 k-point): 12 s (54 k-points) and 14 s (5×5×5 k-mesh) on 4 vCPUs (AMD EPYC).", "r²SCAN single point with band energies, 3 runs (cell with vacuum): from 2.5 min (48 atoms, 81 k-points, bands at 13 k-points) to 3.7 min (96 atoms, 15 k-points, bands at 14 k-points) on 16 vCPUs (AMD EPYC), summing to 9.9 min.", "HSE06 single point, 5 runs (cell with vacuum): from 2.7 min (32 atoms, 16 k-points) to 8.0 min (64 atoms, 6 k-points) on 16 vCPUs (AMD EPYC), summing to 24 min.", "Together these used 29 vCPU-hours.", "These runs were for 5 cuts of its faces together."]}}